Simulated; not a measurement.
{"formula": "TiIrZn2", "space_group": "Pmmn", "property": "Mössbauer parameters", "of": {"nucleus": "193Ir"}, "method": {"name": "r²SCAN", "program": "dft", "known_error": "These runs use's own PAW data, which differ from the ground state's."}, "notes": ["Spin–orbit coupling is left out, which can move the gradients at and beside Ir. In our tests it moved some heavy elements' by next to nothing, and Bi's in Bi₂Se₃ by over half."], "structure": {"origin_choice": 2, "cell": {"a": 4.393, "b": 5.498, "c": 4.715}, "sites": [["Ti", "2a", 0.25, 0.25, 0.1269], ["Ir", "2b", 0.25, 0.75, 0.1664], ["Zn", "4e", 0.25, 0.5072, 0.6528]], "relaxed_in": "r²SCAN", "starting_structure": "a calculated one from the Alexandria database"}, "values": {"sites": {"Ir": {"isomer_shift_mm_per_s": 0.82, "quadrupole_splitting_mm_per_s": -0.85, "Vzz_1e21_V_per_m2": -5.21, "asymmetry": 0.61, "Vzz_axis": "along b (towards a neighbouring Ti)"}}}, "ground_state": {"method": "r²SCAN", "program": "dft", "energy_above_hull_meV_per_atom": 5, "magnetic_order": "none"}, "notes_on_the_results": {"notes": ["The parameters are for atoms at rest. Velocities are for the γ ray of 73 keV. The splitting has the sign of eQVzz, for the ground level's tabulated quadrupole moment Q of +751 mb (Stone, IAEA, INDC(NDS)-0833, 2021).", "By Löwdin's projections in the DFT code, Ir's d orbitals hold 8.27 electrons, and dxy + dx²−y² − (dxz + dyz)/2 − dz² is −0.01, with z along the axis of Vzz. These counts move charge from anions to cations, so they compare only between sites with like neighbours, and to about 0.03 electron. A positive imbalance makes Vzz more positive, but uneven p orbitals, which aren't counted, often outweigh it.", "The isomer shift is against Ir metal, from the density at the nucleus by a straight line that is fitted to the measured shifts of 7 sites. So few sites make the known error itself unsure, and five of them are complex ions, which we calculated in salts of our own choice."]}, "run_times": {"this_property": ["r²SCAN single point with electric field gradients (8 atoms, 3,432 k-points): 58 s on 4 vCPUs (Intel Xeon).", "r²SCAN single point with electric field gradients on a coarser k-mesh as a check (8 atoms, 1,600 k-points): 35 s on 4 vCPUs (Intel Xeon).", "r²SCAN single point (8 atoms, 784 k-points): 32 s on 4 vCPUs (AMD EPYC).", "Together these used 8.3 vCPU-minutes."]}}